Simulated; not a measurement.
{"formula": "CaScPt2Al", "space_group": "I-4m2", "property": "Bader charges", "method": {"name": "r²SCAN, with Bader's analysis of the density", "program": "our DFT code", "known_error": "In our tests on over 100 crystals, our DFT code's and VASP's mean charges of an element differed by 0.01 e in the median, and by about 0.3 e at most, in perchlorates, where our DFT code's match a calculation with all the electrons."}, "notes": ["A Bader charge is not an oxidation state: in a salt it's usually smaller, and in an alloy it also counts how the atoms share the space.", "Our own script averages the atoms' charges, and gives any maximum of the density on a bond between two like atoms of a non-metal or metalloid to those atoms.", "Electrons between the atoms, as in an electride, count as an atom's unless the density has a maximum there.", "The values leave out spin–orbit coupling."], "values": {"mean_charges_e": {"Ca": 1.44, "Sc": 1.57, "Pt": -2.31, "Al": 1.61}, "mean_basin_volumes_Å3": {"Ca": 14.2, "Sc": 10.9, "Pt": 33.8, "Al": 9.4}}, "structure": {"cell": {"a": 4.19, "c": 11.628}, "sites": [["Ca", "2a", 0, 0, 0], ["Sc", "2c", 0, 0.5, 0.25], ["Pt", "4e", 0, 0, 0.3856], ["Al", "2d", 0, 0.5, 0.75]], "relaxed_in": "r²SCAN", "starting_structure": "a calculated one from the Alexandria database"}, "ground_state": {"method": "r²SCAN", "program": "our DFT code", "energy_above_hull_meV_per_atom": 67, "magnetic_order": "none"}, "run_times": {"this_property": ["Our DFT code, r²SCAN single point with Bader charges (5 atoms, 864 k-points): 17 s on 4 vCPUs (AMD EPYC)."]}}